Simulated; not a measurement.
{"compound": "Pt(C12H28NP2Te2)2", "formula": "C24H56N2P4PtTe4", "g_per_mol": 1202.1, "ligands_with_charges_guessed_from_their_bond_lengths": {"C12H28NP2Te2": "CC(C)P(=[Te])(N=P([Te-])(C(C)C)C(C)C)C(C)C, bound by 2 Te"}, "crystal": "The start is a measured structure (at 173 K, Robertson et al., 2009, doi:10.1039/b911490d; COD 7002501). As it's used here, it's in P2_12_12_1 and is made of molecules, with 4 C24H56N2P4PtTe4 in a primitive cell.", "method": "Plane-wave PAW DFT in VASP 6.6.1, at 520 eV, without spin–orbit coupling. rev-vdW-DF2 relaxed the crystal, with its cell and in its starting symmetry unless a mode at Γ proved clearly unstable, and the free molecule. r²SCAN-D4, r²SCAN+rVV10 and, in all but the dearest crystals, PBE0-D4 are single points on those structures. The compound is taken to stay this crystal and to evaporate whole: melting, other crystal forms, the loss of a ligand and decomposition weren't calculated, so a value doesn't show that it can be sublimed. Each molecule is in a cube that keeps it over 9 Å from its images, with a dipole correction. The crystal's k-mesh is 2×1×1 for its energies, in a primitive cell of 10.8×14.3×24.5 Å, and repeats over at least 10.5 Å for its relaxation. PBE0's exact exchange is cut off at 7 Å in both phases. No larger or smaller molecule was tried in the vapour. Its vibrations weren't calculated, so it has no vapour pressure, and the crystal's stability is untested.", "known_errors": ["In a check against measurements, rev-vdW-DF2 met our marks for enthalpies and temperatures, but missed our mark for changes between like compounds. They're mostly halides, carbonyls, cyclopentadienyls and β-diketonates, with no amide or alkoxide. Some vibrations, single points and gases' shapes were redone after its first scores.", "On 69 measured crystals the enthalpy's mean error was 13% in rev-vdW-DF2, 13% in r²SCAN-D4, 19% in r²SCAN+rVV10 and 11% in PBE0-D4, with biases of +8%, +3%, +17% and +3%. Part of that is the measurements', as two of one compound differ by 13% on average, in the 39 that have several. In rev-vdW-DF2 the change between 92 like pairs was off by 14 kJ/mol (81% of its mean size), with the right sign in 40 of the 53 changes of 10 kJ/mol or more.", "On 29, the kelvins at which a measured pressure is reached were off by 8%, 12%, 8% and 12%, in that order of methods, and the pressures by a mean 1.0, 1.6, 1.0 and 1.7 powers of ten. For the 16 metal-organics, hypothetical packings included, log10 of the calculated pressure over the measured one averaged +1.2, +1.9, +0.1 and +2.4, and 9 M(acac)3's entropies of sublimation were 12 to 20% too high, which r²SCAN+rVV10's high enthalpies offset.", "Hypothetical packings were off by 24% in 25 enthalpies and 15% in 6 temperatures, in rev-vdW-DF2. The worst temperature, ZrBr4's, was off by -44%.", "A second DFT program, our DFT code, repeated 44 early crystals' static energies on the same structures. It differed by a mean 1.5% in r²SCAN+rVV10, but was always lower in rev-vdW-DF2: by 4 to 7% for compounds with carbon, and by up to 18% for halides.", "In small crystals, 680 eV (six tested) or finer grids (five) moved the static energies by 0.6% at most. Another 3 Å on the least vacuum and the mesh's least repeat (eleven) moved them by up to 0.3%, or 2% in SbI3. A larger cell for the vibrations moved six crystals' entropies by up to 1.6%, and their lowest optical modes by up to 7%, but in 39 whose first cell had forces of over 0.04 eV/Å it moved the entropy by up to 6%, and in 17 of those a low mode by 10 to 58%. ", "For a random 30 early molecules of over 35 atoms, a longer search of the gas's shapes, from another seed, gained at most 0.6 kJ/mol (0.3% of the static energy). "], "spin": {"net_unpaired_electrons": "0", "about": "The lowest that was found in r²SCAN, for the molecule in its starting shape. It's held in both phases, with the crystal's molecules parallel.", "others_in_kJ_per_mol_above_it": {"2": 189}}, "sublimation": [{"change": "Pt(C12H28NP2Te2)2, crystal → Pt(C12H28NP2Te2)2, gas", "static_energy_kJ_per_mol": {"rev-vdW-DF2": 228.1, "r²SCAN-D4": 201.7, "r²SCAN+rVV10": 228.0, "PBE0-D4": 206.9, "range": "26.4 kJ/mol, 12% of their mean size"}, "enthalpy_at_298_K_kJ_per_mol_guessed_as_2RT_less": {"rev-vdW-DF2": 223.2, "r²SCAN-D4": 196.7, "r²SCAN+rVV10": 223.1, "PBE0-D4": 202.0, "range": "26.5 kJ/mol, 13% of their mean size"}}], "parts_of_the_first_static_energy_kJ_per_mol": {"parting_the_rigid_molecules_in_rev-vdW-DF2": 238.6, "their_relaxing_in_the_gas_in_rev-vdW-DF2": -10.5, "the_D4_term_of_r²SCAN-D4": 137.3, "the_D4_term_of_PBE0-D4": 220.0}, "in_rev-vdW-DF2": {"mean_bonds_Å": {"measured": {"Pt–Te": 2.6}, "relaxed_crystal": {"Pt–Te": 2.627}, "gas": {"Pt–Te": 2.627}}, "crystal": {"density_g_per_cm3": 2.123, "short_contacts_between_molecules_Å": {"H···H": 2.08, "Te···H": 2.93, "N···H": 2.68}, "space_group": "P2_12_12_1", "hall_symbol": "P 2ac 2ab", "cell_Å_and_degrees": [10.759, 14.281, 24.473, 90.0, 90.0, 90.0], "fractional_sites": "Pt 0.9690 0.9484 0.1060; Te 0.8982 0.0470 0.0211; Te 0.2041 0.9979 0.1073; Te 0.7359 0.8958 0.0969; Te 0.0448 0.8573 0.1931; P 0.0808 0.0764 0.9594; P 0.2629 0.9515 0.0131; P 0.6558 0.9066 0.1917; P 0.8588 0.7960 0.2440; N 0.2012 0.0101 0.9641; N 0.7263 0.8473 0.2377; C 0.9855 0.9620 0.8769; C 0.9132 0.1310 0.8772; C 0.2192 0.2255 0.9190; C 0.1717 0.2275 0.0207; C 0.4887 0.9325 0.9567; C 0.4702 0.0695 0.0209; C 0.2923 0.7639 0.0467; C 0.0960 0.8045 0.9961; C 0.4827 0.7650 0.1704; C 0.4248 0.8815 0.2429; C 0.5668 0.0904 0.1754; C 0.7784 0.0730 0.2190; C 0.9112 0.9022 0.3373; C 0.0067 0.7404 0.3334; C 0.8281 0.6523 0.1667; C 0.7452 0.6225 0.2616; C 0.0208 0.0636 0.8889; C 0.1244 0.2017 0.9637; C 0.4331 0.9675 0.0107; C 0.2344 0.8254 0.0023; C 0.4924 0.8672 0.1884; C 0.6484 0.0309 0.2131; C 0.8949 0.8010 0.3179; C 0.8472 0.6695 0.2278; H 0.9559 0.9553 0.8339; H 0.9076 0.9389 0.9029; H 0.0648 0.9148 0.8834; H 0.8786 0.1203 0.8352; H 0.9405 0.2052 0.8808; H 0.8349 0.1182 0.9053; H 0.2536 0.2976 0.9245; H 0.1800 0.2199 0.8775; H 0.3001 0.1783 0.9215; H 0.1881 0.3037 0.0228; H 0.2603 0.1922 0.0297; H 0.1046 0.2076 0.0526; H 0.5903 0.9433 0.9576; H 0.4501 0.9722 0.9221; H 0.4718 0.8576 0.9495; H 0.5724 0.0736 0.0238; H 0.4307 0.0970 0.0593; H 0.4393 0.1147 0.9870; H 0.2875 0.6897 0.0340; H 0.2407 0.7717 0.0854; H 0.3906 0.7803 0.0544; H 0.0854 0.7307 0.9837; H 0.0517 0.8488 0.9649; H 0.0461 0.8157 0.0350; H 0.3840 0.7458 0.1657; H 0.5242 0.7185 0.2014; H 0.5299 0.7521 0.1312; H 0.3262 0.8623 0.2379; H 0.4278 0.9545 0.2574; H 0.4659 0.8364 0.2746; H 0.5622 0.1627 0.1914; H 0.4709 0.0641 0.1720; H 0.6074 0.0931 0.1341; H 0.7714 0.1437 0.2370; H 0.8240 0.0786 0.1788; H 0.8389 0.0303 0.2454; H 0.9199 0.9031 0.3822; H 0.8316 0.9466 0.3261; H 0.9962 0.9334 0.3197; H 0.0258 0.7476 0.3774; H 0.0910 0.7629 0.3113; H 0.9914 0.6655 0.3256; H 0.8240 0.5762 0.1587; H 0.9043 0.6825 0.1424; H 0.7403 0.6835 0.1524; H 0.7491 0.5462 0.2552; H 0.6528 0.6478 0.2490; H 0.7550 0.6353 0.3057; H 0.1019 0.0820 0.8632; H 0.0364 0.2398 0.9563; H 0.4695 0.9246 0.0449; H 0.2806 0.8115 0.9626; H 0.4479 0.9118 0.1568; H 0.6052 0.0263 0.2541; H 0.8101 0.7719 0.3372; H 0.9389 0.6408 0.2398"}, "gas": {"Pt(C12H28NP2Te2)2": {"search": "The learned potential OrbMol-v2 relaxed 40 shaken starts, with any groups turned, and no other isomer tried. DFT relaxed the shape that it has in the crystal's start, and the potential's lowest. They ended within 0.3 kJ/mol.", "ligand_atoms_at_bonding_distance": "Pt has 4 Te", "dipole_D": 0.99, "structure_Å": "Pt -0.120 0.018 0.058; Te -1.966 -1.279 -1.282; Te -0.767 2.473 -0.631; Te 0.468 -2.464 0.690; Te 1.689 1.398 1.372; P -2.480 0.020 -3.361; P -0.485 2.197 -3.068; P 0.780 -2.273 3.137; P 2.748 -0.052 3.119; N -1.513 1.219 -3.821; N 1.956 -1.330 3.690; C -1.070 -1.686 -5.064; C -3.464 -2.338 -4.561; C -4.731 1.196 -4.564; C -4.422 1.573 -2.075; C -0.430 3.863 -5.316; C -2.098 4.439 -3.512; C 2.287 2.724 -3.016; C 1.596 0.294 -3.034; C 2.462 -4.503 3.127; C 1.205 -4.033 5.267; C -1.921 -2.848 3.717; C -1.282 -0.410 3.549; C 1.760 1.434 5.262; C 3.943 2.238 4.256; C 4.320 -1.429 1.270; C 5.252 -1.232 3.620; C -2.484 -1.180 -4.774; C -4.243 0.596 -3.239; C -0.702 3.884 -3.807; C 1.251 1.708 -3.505; C 1.154 -3.987 3.734; C -0.820 -1.811 3.955; C 3.074 1.023 4.592; C 4.434 -0.550 2.517; H -0.382 -0.852 -5.266; H -1.086 -2.343 -5.948; H -0.679 -2.265 -4.212; H -3.426 -3.018 -5.427; H -4.505 -1.999 -4.449; H -3.193 -2.922 -3.667; H -5.746 1.605 -4.435; H -4.771 0.454 -5.375; H -4.074 2.019 -4.886; H -5.488 1.834 -1.973; H -3.858 2.502 -2.245; H -4.075 1.139 -1.126; H -0.635 4.859 -5.742; H -1.087 3.136 -5.817; H 0.613 3.608 -5.555; H -2.180 5.465 -3.905; H -2.313 4.468 -2.433; H -2.870 3.826 -4.002; H 3.294 2.390 -3.312; H 2.266 2.799 -1.917; H 2.133 3.730 -3.435; H 2.569 -0.004 -3.460; H 0.842 -0.443 -3.343; H 1.666 0.248 -1.934; H 2.638 -5.541 3.453; H 3.312 -3.891 3.465; H 2.441 -4.487 2.027; H 1.485 -5.046 5.597; H 0.239 -3.787 5.730; H 1.961 -3.328 5.648; H -2.128 -2.951 2.640; H -2.849 -2.516 4.210; H -1.668 -3.842 4.116; H -2.157 -0.125 4.156; H -1.571 -0.381 2.485; H -0.498 0.347 3.692; H 1.974 1.995 6.186; H 1.154 0.555 5.523; H 1.168 2.082 4.596; H 4.111 2.837 5.165; H 3.443 2.887 3.518; H 4.928 1.958 3.855; H 5.326 -1.650 0.878; H 3.736 -0.935 0.478; H 3.827 -2.385 1.502; H 6.209 -1.589 3.207; H 4.713 -2.102 4.024; H 5.483 -0.554 4.456; H -2.816 -0.563 -5.630; H -4.812 -0.324 -3.013; H 0.047 4.517 -3.298; H 1.217 1.709 -4.612; H 0.319 -4.609 3.366; H -0.543 -1.795 5.027; H 3.621 0.352 5.281; H 4.912 0.404 2.229"}}}, "run_times": ["r²SCAN single point on a molecule, to choose its spin, in VASP, 2 runs (91 atoms): 106 to 291 s each on 32 vCPUs (AMD EPYC).", "rev-vdW-DF2 relaxation of a crystal and its cell in VASP (364 atoms): 3,170 s on 32 vCPUs (Intel Xeon).", "single points on a crystal, up to r²SCAN+rVV10, in VASP (364 atoms): 1,988 s on 32 vCPUs (AMD EPYC).", "single points on a crystal, up to PBE0, in VASP (364 atoms): 7,471 s on 32 vCPUs (Intel Xeon).", "rev-vdW-DF2 single point on a molecule in its crystal's shape, in VASP (91 atoms): 322 s on 32 vCPUs (AMD EPYC).", "a search of a molecule's shapes, with the learned potential OrbMol-v2 (91 atoms): 168 s on 8 vCPUs (Intel Xeon).", "rev-vdW-DF2 relaxation of a molecule in VASP, 2 runs (91 atoms): 938 to 1,001 s each on 32 vCPUs (AMD EPYC, Intel Xeon).", "single points on a molecule, up to r²SCAN+rVV10, in VASP (91 atoms): 1,215 s on 32 vCPUs (AMD EPYC).", "single points on a molecule, up to PBE0, in VASP (91 atoms): 3,140 s on 32 vCPUs (AMD EPYC)."]}